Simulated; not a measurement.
{"formula": "BiGaAl2Se6", "space_group": "C2/c", "property": "spin–orbit splittings at the band edges", "method": {"name": "r²SCAN with spin–orbit coupling", "program": "dft", "known_error": "In our tests on 11 semiconductors with no atom heavier than tellurium, r²SCAN's split-off energies were typically 5% under the measured ones (in Carrier and Wei, arXiv:cond-mat/0403409), while its gaps are usually too narrow, and its spin splittings have had only one test against measurement (Sakano et al., arXiv:1205.3005)."}, "notes": ["The bands, and so the gap, were made self-consistent with spin–orbit coupling, with no atom moved.", "The crystal has an inversion, which with time reversal keeps every level twofold, so no band's spins are split.", "Coordinates of k are in the reciprocal axes of the conventional cell.", "The remaining notes are on the crystal's structure and ground state.", "Without spin–orbit coupling, the gap in r²SCAN+rVV10 of a compound of Pb, Bi or Po can be far wider than the real one, as it is in PbTe and Bi₂Te₃.", "With spin–orbit coupling a gap in r²SCAN+rVV10 is usually too narrow, so it needn't be nearer the real one than the gap without."], "values": {"r²SCAN_gap_without_the_coupling_eV": 2.18, "r²SCAN_gap_with_the_coupling_eV": 1.6, "valence_top_at": "near k = (0.96, 0.04, −0.08)", "conduction_bottom_at": "zone-boundary point k = (0, 1, 0)", "valence_spin_splitting_meV": 0, "valence_spin_splitting_coefficient_α_eV_Å": 0, "conduction_spin_splitting_meV": 0, "conduction_spin_splitting_coefficient_α_eV_Å": 0}, "structure": {"cell": {"a": 13.541, "b": 12.949, "c": 6.958, "beta": 112.06}, "sites": [["Bi", "4e", 0, 0.09, 0.25], ["Ga", "4e", 0, 0.8203, 0.25], ["Al", "8f", 0.0723, 0.413, 0.1248], ["Se", "8f", 0.1221, 0.4277, 0.5018], ["Se", "8f", 0.1274, 0.2503, 0.0683], ["Se", "8f", 0.129, 0.0663, 0.6891]], "relaxed_in": "r²SCAN+rVV10", "starting_structure": "a calculated one from the Alexandria database"}, "ground_state": {"method": "r²SCAN+rVV10", "program": "dft", "energy_above_hull_meV_per_atom": 60, "magnetic_order": "none"}, "notes_on_the_results": {"notes": ["Without the coupling, neither edge is a threefold level that lies clear of the other bands, so no split-off energy is given."]}, "run_times": {"this_property": ["r²SCAN single point (20 atoms, 18 k-points): 15 s on 4 vCPUs (AMD EPYC).", "r²SCAN single point (20 atoms, 75 k-points): 11 s on 16 vCPUs (AMD EPYC).", "r²SCAN single point with band energies, 4 runs (20 atoms, 18 k-points): from 14 s (bands at 30 k-points) to 22 s (bands at 45 k-points) on 16 vCPUs (AMD EPYC), summing to 66 s.", "r²SCAN+SOC single point with band energies (20 atoms, 18 k-points, with a search for the band edges over many further k-points): 27 s on 16 vCPUs (AMD EPYC).", "Together these used 29 vCPU-minutes."]}}